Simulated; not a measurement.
{"formula": "LiCr2TiSe6", "space_group": "P-3m1", "property": "vacancy", "of": {"defect": "Li vacancy", "charge": 0}, "method": {"name": "r²SCAN+rVV10 supercell, relaxed in a fixed cell", "program": "dft", "known_error": "In 25 pure metals the vacancy's energy was 0.3 eV from the measured one on average and up to 1.1 eV off; no alloy or metallic compound was checked, and of magnetic compounds only two oxides, whose O vacancies were 0.3 and 0.9 eV too high."}, "notes": ["It is in an antiferromagnetic supercell of 140 atoms that repeats every 9.5 Å.", "In the compound the chemical potential of Li is at most its element's, and wherever it is lower, the vacancy costs less by as much.", "The remaining notes are on the crystal's structure and ground state.", "Without a U, r²SCAN+rVV10 can turn an insulating sulfide or selenide with moments into a metal, as r²SCAN did GaV₄S₈ in our tests, though most such metals had no gap in HSE06 either.", "r²SCAN+rVV10 can give a metal moments that are too large, or that the real one lacks, and can choose the wrong order."], "caution": "The crystal's structure or ground state is in some doubt; see the notes after the results.", "values": {"formation_energy_with_its_atom_put_in_its_element_eV": 2.41, "the_same_with_no_atom_moved_eV": 2.46, "element_as": "bcc Li (space group Im-3m)", "change_of_net_moment_muB": 0.8}, "structure": {"cell": {"a": 3.583, "c": 17.958}, "sites": [["Li", "1a", 0, 0, 0], ["Cr", "2c", 0, 0, 0.1786], ["Ti", "1b", 0, 0, 0.5], ["Se", "2d", "1/3", "2/3", 0.0958], ["Se", "2d", "1/3", "2/3", 0.4165], ["Se", "2d", "1/3", "2/3", 0.7448]], "relaxed_in": "r²SCAN+rVV10", "starting_structure": "a calculated one, made by putting other elements into a structure from the Materials Project or the Crystallography Open Database and relaxing it with the learned potential PET-OMat"}, "ground_state": {"method": "r²SCAN+rVV10", "program": "dft", "energy_above_hull_meV_per_atom": 22, "magnetic_order": "antiferromagnetic", "kind_of_order_is_decided_in_this_method": false}, "notes_on_the_results": {"notes": ["Relaxing moves the nearest atoms: 6 Se by 0.02 Å inwards; 2 Cr by 0.06 Å inwards.", "A learned potential (PET-OMat) gave DFT its first guess, and found no other low minimum by pushing the atoms around this vacancy.", "The remaining notes are on the crystal's structure and ground state.", "The crystal's relaxation moved far from the starting structure.", "The magnetic order is undecided, since the lowest states are too close to rank with confidence."]}, "run_times": {"this_property": ["Choice of a supercell: 2 s on 16 vCPUs (AMD EPYC).", "The learned potential PET-OMat, relaxations of a supercell with a vacancy (139 atoms, 1 defect position): 45 s on 16 vCPUs (Intel Xeon).", "r²SCAN+rVV10 relaxation in a fixed cell, 2 runs (9 k-points, spin-polarised): 3.1 min (139 atoms, 5 steps) and 3.1 min (140 atoms, 4 steps) on 16 vCPUs (AMD EPYC).", "r²SCAN+rVV10 single point, 4 runs (spin-polarised): from 27 s (20 atoms, 63 k-points) to 7.2 min (20 atoms, 525 k-points) on 16 vCPUs, summing to 16 min.", "Together these used 6.2 vCPU-hours.", "Its runs, timed or not, include those on the perfect crystal, but not any shared ones behind its element's energy."]}}